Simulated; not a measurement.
{"formula": "MnMoO4", "space_group": "Cmcm", "property": "effective masses", "method": {"name": "r²SCAN+U without spin–orbit coupling or phonons, as the bare bands' conductivity masses, averaged over each edge's carriers at 300 K", "program": "The DFT code and BoltzTraP2 26.3.1"}, "notes": ["A carrier's mass is the harmonic mean over directions.", "The distance to the next band is the least at one k-point, among the states within 0.1 eV of the edge.", "The moments are held in their order, which a real crystal may have lost at 300 K. Another order, even of nearly the same energy, can halve or double a heavy mass.", "These masses can depend strongly on the U, and with the same U two codes differed by a quarter in one of our tests. Real carriers in such a crystal may hop as small polarons, which are left out.", "The remaining notes are on the crystal's structure and ground state.", "In our tests on oxides of divalent Mn or Ni, the gap in r²SCAN with a U was mostly too narrow, by up to 1.8 eV.", "r²SCAN+U can choose the wrong magnetic order, or give one to a crystal that really has none."], "caution": "Some of these results are doubtful; see the notes after them.", "values": {"electron_mass_mₑ": 8.5, "electron_masses_by_direction_mₑ": {"along a": 5.6, "along b": 9.7, "along c": 14}, "electron_density_of_states_mass_mₑ": 14, "effective_density_of_conduction_states_at_300_K_per_cm3": 1.2e+21, "distance_to_the_next_conduction_band_of_its_spin_eV": 0.0, "hole_mass_mₑ": 3.0, "hole_masses_by_direction_mₑ": {"along b": 2.7, "along a": 3.1, "along c": 3.4}, "hole_density_of_states_mass_mₑ": 4.0, "effective_density_of_valence_states_at_300_K_per_cm3": 2e+20, "distance_to_the_next_valence_band_of_its_spin_eV": 0.0}, "structure": {"cell": {"a": 5.853, "b": 8.766, "c": 6.599}, "sites": [["Mn", "4a", 0, 0, 0], ["Mo", "4c", 0, 0.3559, 0.25], ["O", "8f", 0, 0.2392, 0.0362], ["O", "8g", 0.2466, 0.9733, 0.25]], "relaxed_in": "r²SCAN+U (U = 1.7 eV on Mn and 2.7 eV on Mo)", "starting_structure": "a calculated one from the Open Quantum Materials Database"}, "ground_state": {"method": "r²SCAN+U", "program": "dft", "energy_above_hull_meV_per_atom": 20, "magnetic_order": "antiferromagnetic"}, "notes_on_the_results": {"notes": ["Two bands of one spin meet at the valence top, to within 5 meV.", "The magnetic cell is twice as large as the crystal's primitive cell. That folds the bands, so the next band can be the same one, brought from another wavevector.", "The remaining notes are on the crystal's structure and ground state.", "The crystal lies 20 meV per atom above another structure of this formula, one from the Materials Project in space group P2/c."], "on_the_method": {"known_error": "We have no test on magnets or on bands as narrow as its electrons' and holes', whose masses depend strongly on the functional and the U, and whose real carriers often hop as small polarons."}}, "run_times": {"this_property": ["r²SCAN+U single point with band energies, 5 runs (24 atoms, 120 k-points, spin-polarised): from 21 s (bands at 39 k-points) to 96 s (bands at 320 k-points) on 16 vCPUs (AMD EPYC), summing to 4.5 min.", "BoltzTraP2, band interpolation and Boltzmann transport (24 atoms, 24 bands, 471 irreducible k-points): 9 s on 4 vCPUs (AMD EPYC).", "Together these used 73 vCPU-minutes."]}}